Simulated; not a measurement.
{"material": "amorphous SiO₂/largely crystalline HfO₂ with an oxide layer of 75% Tm and 25% C", "family": "dipole layers between amorphous silica and largely crystalline hafnia", "design": {"dopant": "Tm", "codopant": "C", "share": 25}, "added_cations_1e14_per_cm2": {"C": 1.81, "Tm": 5.44}, "method": "Learned potentials made this structure. NEP89 quenched the two films, and PET-MAD relaxed them, and then, with every mass set to 25 u, melted the middle of the stack at 5000 K, held it at 3200 K for 4.5 ps, cooled it to 1400 K in 9 ps and then to 100 K, and relaxed it. r²SCAN in our DFT code at 500 eV (PAW, Γ point, dipole correction) then relaxed it for up to 12 steps, towards 0.12 eV/Å. Atoms tagged 0 stayed where the potentials put them, and those tagged 2 moved as one body. The undoped stacks' and crystalline oxides' values were calculated beforehand in our DFT code, with the same PAW files. A threshold shift is the vacuum step of a blank, which is the same stack with a layer of HfO₂, less this stack's. The learned potential is poor for open 4f shells, so it melted Lu in place of Tm, and only the DFT relaxation tells the two apart. There Tm is trivalent, with its 4f electrons held in the core, so their levels are left out of the gap. In trials with C alone, no chain of bonds joined the silica to the hafnia in 12 of 16 cells. The shift of such a cell is that of two separate faces with the oxide between them, and not of a bonded gate stack. About half of the carbon was free CO₂.", "check_against_measurements": "This method missed its check: for six elements, differences between mean shifts were 0.32 V off, where 0.25 was allowed and predicting no change gives 0.44. That supports a large change's direction, and not its size. The other quantities are unchecked. No measured shift was compared for C. No measured shift was compared for Tm.", "limits": "There is no silicon channel, gate metal or fixed charge, and the layer was put at the interface by hand. The potentials have no explicit long-range electrostatics. PET-MAD's energies favour large dipoles more than r²SCAN's do, so it probably exaggerates differences between layers. The slab's free faces can set its gap. The melt's height is fixed by an assumed volume for each oxide, which the added thickness mostly repeats.", "note": "This is one small glass. Its step scatters from glass to glass by 0.6 to 1.2 V, depending on the layer, so only the mean of many is a prediction. A state's shares are as our DFT code divides it among the atoms, and another division would give other shares.", "caution": "Some of these results are doubtful; see the notes after them.", "zero_of_the_shifts": "The blank only adds HfO₂ to HfO₂, which should shift nothing, yet its vacuum step lies 0.26 ± 0.05 V from that of the stack with no layer, for an unknown cause. So the zero of these shifts is unsure by about that much, and those from the blank were mostly more negative than the measured ones.", "threshold_shift_of_all_cells_V": {"mean": -0.318, "standard_error": 0.092, "cells": 124, "mean_from_the_stack_with_no_layer": -0.047}, "r2SCAN": {"vacuum_step_hafnia_less_silica_eV": -2.068, "slab_gap_eV": 3.935, "highest_filled_state_shares": {"O": 0.96, "Si": 0.03, "Hf": 0.0, "C": 0.0, "Tm": 0.01}, "lowest_empty_state_shares": {"O": 0.4, "Si": 0.0, "Hf": 0.6, "C": 0.0, "Tm": 0.0}, "threshold_shift_V": 0.46, "largest_force_left_eV_per_angstrom": 0.062, "dopants": {"C": {"effective_coordination_number": 2.47, "oxygen_bond_angstrom": 1.22, "share_of_its_oxygens_on_Si": 0.0, "share_of_its_oxygens_on_Hf": 0.0}, "Tm": {"effective_coordination_number": 5.06, "oxygen_bond_angstrom": 2.197, "share_of_its_oxygens_on_Si": 0.47, "share_of_its_oxygens_on_Hf": 0.53}}, "Si_O_Si_bridges": 40, "oxygens_on_one_Si": 16, "O_O_bonds": 0}, "structure_from_the_learned_potentials": {"cell_angstrom": [10.5, 10.5, 29.0], "elements": "O O O Si O Si O Si O O O Si Si O Si O Si O O Si O O O Si Si O O O Si Si O Si O Si O Si O Si O Si O O Si O Si O O O O Si O O O O O O O O O O Si O Si O Si O O O O O Si O Hf Hf O Hf O O O O O O Hf O Hf Hf O Hf O Hf O O O O O Hf Hf Hf O O Hf O Hf O O O O Hf Hf O O O Hf O O O Hf O O Hf O O O Hf O O O O O O Hf O Hf O O O Hf O O Hf O O Hf O O O O C O O O Tm Tm Tm Tm O O Tm O O O O C O Tm", "tags": "111010011010001111101001000000111001010101100100101101010011110010001110222112122122121111221112111212121121212122121122212221212111212212121221111111111111111111111", "positions_angstrom": [[2.736, 5.75, 9.758], [3.08, 1.236, 11.58], [4.534, 0.229, 9.632], [3.048, 6.274, 8.269], [9.975, 7.448, 12.831], [3.704, 4.766, 5.803], [3.866, 1.414, 7.314], [3.374, 10.335, 10.734], [1.162, 3.348, 14.688], [5.513, 8.206, 5.189], [6.673, 4.828, 11.919], [8.765, 9.824, 6.121], [5.03, 0.634, 8.131], [2.208, 0.648, 5.365], [10.463, 4.48, 14.47], [3.76, 9.104, 11.768], [5.727, 7.464, 8.806], [6.54, 8.668, 9.471], [8.301, 1.303, 9.706], [8.962, 6.721, 6.313], [2.838, 6.552, 12.33], [8.94, 5.704, 7.592], [10.147, 10.12, 5.277], [2.125, 5.598, 11.207], [7.987, 1.631, 8.108], [7.657, 6.452, 5.342], [0.04, 3.918, 8.75], [5.44, 9.821, 7.239], [5.764, 9.775, 5.632], [8.961, 4.293, 8.389], [9.556, 3.991, 15.732], [7.242, 5.484, 10.585], [0.535, 1.301, 8.818], [3.611, 1.467, 5.713], [2.461, 5.691, 5.2], [3.712, 7.902, 12.909], [8.666, 0.412, 7.311], [1.413, 9.812, 16.925], [1.766, 6.825, 7.447], [0.794, 10.197, 8.924], [6.324, 6.992, 7.386], [8.004, 4.296, 9.718], [3.168, 2.794, 11.076], [6.371, 1.542, 8.181], [6.106, 6.777, 5.781], [9.512, 1.354, 13.527], [8.414, 3.063, 7.459], [5.112, 5.533, 5.377], [2.075, 9.904, 9.896], [1.471, 6.856, 5.838], [6.041, 6.175, 9.79], [10.07, 9.349, 9.485], [4.819, 0.511, 5.037], [2.46, 4.1, 11.918], [8.879, 8.308, 6.718], [4.712, 3.227, 11.225], [3.632, 4.993, 7.424], [3.628, 3.132, 5.391], [0.544, 5.768, 11.114], [0.069, 2.664, 11.054], [9.765, 6.101, 12.063], [5.112, 7.261, 13.404], [1.202, 9.896, 5.783], [1.726, 8.403, 5.304], [5.746, 3.602, 12.464], [1.096, 9.805, 7.388], [4.09, 7.516, 8.467], [7.354, 10.024, 5.305], [6.754, 2.414, 12.734], [2.365, 2.922, 9.683], [0.72, 2.696, 9.61], [10.402, 6.494, 5.571], [4.106, 9.458, 23.529], [9.362, 9.453, 23.541], [5.252, 0.705, 23.963], [2.494, 9.526, 19.819], [2.005, 4.269, 20.22], [0.326, 2.453, 22.145], [0.927, 9.407, 18.453], [5.578, 5.957, 22.144], [5.248, 4.208, 23.958], [7.093, 6.11, 18.346], [4.102, 5.954, 23.529], [8.108, 2.453, 21.958], [5.681, 6.019, 14.944], [1.443, 0.705, 22.427], [7.261, 4.233, 20.173], [0.177, 7.394, 18.216], [5.086, 7.509, 16.581], [8.329, 6.13, 19.924], [0.329, 9.455, 22.146], [8.103, 5.957, 21.958], [1.526, 0.79, 20.366], [3.637, 5.801, 15.51], [4.648, 5.674, 19.061], [1.438, 7.704, 22.423], [5.933, 4.201, 18.456], [2.677, 2.369, 19.639], [6.842, 7.656, 20.349], [2.812, 0.71, 23.902], [5.616, 7.607, 18.541], [0.005, 7.699, 23.956], [2.812, 6.082, 19.734], [5.248, 7.705, 23.96], [4.535, 2.878, 18.967], [3.772, 0.491, 19.43], [8.066, 0.705, 23.92], [3.028, 7.62, 16.127], [4.103, 2.454, 23.531], [6.813, 0.749, 20.33], [2.851, 5.952, 21.94], [0.696, 0.615, 16.375], [1.439, 4.203, 22.424], [2.857, 9.466, 21.941], [1.963, 2.69, 17.822], [5.583, 9.458, 22.15], [8.414, 2.247, 19.687], [7.644, 6.441, 14.942], [2.808, 4.206, 23.897], [9.36, 2.451, 23.541], [0.323, 5.952, 22.141], [6.605, 9.405, 18.379], [8.063, 7.706, 23.914], [6.694, 4.206, 22.44], [0.005, 4.202, 23.959], [3.02, 9.577, 17.012], [2.856, 2.453, 21.94], [2.08, 6.627, 17.866], [2.809, 7.707, 23.892], [9.234, 0.469, 19.503], [8.03, 9.51, 19.866], [1.532, 7.613, 20.303], [9.357, 5.951, 23.54], [8.282, 1.453, 15.894], [8.062, 4.204, 23.914], [8.112, 9.463, 21.959], [0.367, 2.528, 16.761], [0.009, 0.702, 23.961], [3.958, 8.088, 19.515], [6.698, 0.706, 22.444], [9.71, 2.826, 18.314], [5.582, 2.455, 22.15], [6.693, 7.706, 22.441], [0.776, 5.865, 14.695], [6.217, 4.625, 16.493], [4.934, 4.292, 13.734], [9.62, 4.701, 13.044], [9.062, 0.188, 13.358], [9.81, 5.597, 18.742], [9.071, 9.79, 14.244], [8.486, 6.403, 11.072], [8.323, 5.444, 16.675], [2.733, 4.705, 14.072], [8.227, 9.654, 10.196], [8.638, 2.243, 11.71], [2.923, 8.325, 14.253], [9.322, 7.952, 19.68], [5.579, 0.86, 18.56], [0.962, 8.426, 16.142], [8.51, 10.456, 12.163], [9.282, 7.328, 16.846], [6.034, 0.945, 16.113], [7.166, 1.219, 16.002], [7.031, 2.431, 18.253], [9.723, 7.855, 14.811]]}, "structure_after_r2SCAN": {"cell_angstrom": [10.5, 10.5, 29.0], "elements": "O O O Si O Si O Si O O O Si Si O Si O Si O O Si O O O Si Si O O O Si Si O Si O Si O Si O Si O Si O O Si O Si O O O O Si O O O O O O O O O O Si O Si O Si O O O O O Si O Hf Hf O Hf O O O O O O Hf O Hf Hf O Hf O Hf O O O O O Hf Hf Hf O O Hf O Hf O O O O Hf Hf O O O Hf O O O Hf O O Hf O O O Hf O O O O O O Hf O Hf O O O Hf O O Hf O O Hf O O O O C O O O Tm Tm Tm Tm O O Tm O O O O C O Tm", "tags": "111010011010001111101001000000111001010101100100101101010011110010001110222112122122121111221112111212121121212122121122212221212111212212121221111111111111111111111", "positions_angstrom": [[2.727, 5.767, 9.754], [3.079, 1.441, 11.599], [4.535, 0.362, 9.644], [3.048, 6.274, 8.269], [9.534, 7.977, 12.477], [3.704, 4.766, 5.803], [3.866, 1.414, 7.314], [3.328, 10.569, 10.696], [0.95, 3.895, 14.614], [5.513, 8.206, 5.189], [6.728, 5.015, 11.897], [8.765, 9.824, 6.121], [5.03, 0.634, 8.131], [2.208, 0.648, 5.365], [10.298, 5.04, 14.237], [3.725, 9.32, 11.653], [5.712, 7.485, 8.789], [6.514, 8.669, 9.502], [8.285, 1.301, 9.704], [8.962, 6.721, 6.313], [2.834, 6.751, 12.286], [8.94, 5.704, 7.592], [10.147, 10.12, 5.277], [2.064, 5.814, 11.176], [7.987, 1.631, 8.108], [7.657, 6.452, 5.342], [0.04, 3.918, 8.75], [5.44, 9.821, 7.239], [5.764, 9.775, 5.632], [8.961, 4.293, 8.389], [9.288, 4.61, 15.419], [7.213, 5.561, 10.48], [0.486, 1.367, 8.774], [3.611, 1.467, 5.713], [2.461, 5.691, 5.2], [3.599, 8.194, 12.797], [8.666, 0.412, 7.311], [1.174, 10.473, 16.6], [1.766, 6.825, 7.447], [0.754, 10.27, 8.896], [6.324, 6.992, 7.386], [7.998, 4.297, 9.736], [3.084, 3.012, 11.127], [6.371, 1.542, 8.181], [6.106, 6.777, 5.781], [9.285, 1.703, 13.514], [8.414, 3.063, 7.459], [5.112, 5.533, 5.377], [2.042, 10.106, 9.876], [1.471, 6.856, 5.838], [5.952, 6.139, 9.715], [10.062, 9.415, 9.513], [4.819, 0.511, 5.037], [2.27, 4.317, 11.923], [8.879, 8.308, 6.718], [4.588, 3.555, 11.34], [3.632, 4.993, 7.424], [3.628, 3.132, 5.391], [0.544, 6.257, 11.033], [-0.02, 2.7, 11.063], [9.648, 6.545, 11.806], [5.025, 7.688, 13.326], [1.202, 9.896, 5.783], [1.726, 8.403, 5.304], [5.679, 3.928, 12.537], [1.096, 9.805, 7.388], [4.09, 7.516, 8.467], [7.354, 10.024, 5.305], [6.602, 2.688, 12.863], [2.307, 3.008, 9.721], [0.677, 2.713, 9.635], [10.402, 6.494, 5.571], [3.738, 10.378, 23.362], [8.995, 10.374, 23.374], [4.885, 1.626, 23.796], [2.115, 10.407, 19.652], [1.649, 5.159, 20.066], [-0.041, 3.374, 21.978], [0.708, 10.172, 18.17], [5.21, 6.877, 21.977], [4.881, 5.128, 23.792], [6.79, 6.974, 18.168], [3.734, 6.875, 23.362], [7.741, 3.374, 21.792], [5.548, 6.596, 14.931], [1.076, 1.626, 22.26], [6.892, 5.127, 20.028], [-0.107, 8.166, 18.065], [4.817, 8.182, 16.412], [7.968, 7.073, 19.77], [-0.038, 10.375, 21.979], [7.736, 6.877, 21.791], [1.136, 1.673, 20.203], [3.438, 6.354, 15.446], [4.34, 6.585, 18.996], [1.071, 8.624, 22.256], [5.542, 5.06, 18.398], [2.265, 3.251, 19.456], [6.476, 8.6, 20.186], [2.445, 1.63, 23.735], [5.29, 8.469, 18.353], [-0.362, 8.62, 23.79], [2.486, 6.961, 19.601], [4.881, 8.626, 23.793], [4.115, 3.756, 18.809], [3.32, 1.369, 19.116], [7.699, 1.626, 23.753], [2.746, 8.2, 15.936], [3.736, 3.375, 23.364], [6.435, 1.638, 20.156], [2.484, 6.872, 21.773], [0.426, 1.296, 16.13], [1.072, 5.124, 22.257], [2.49, 10.386, 21.775], [1.48, 3.49, 17.667], [5.216, 10.378, 21.983], [8.044, 3.16, 19.48], [7.499, 6.903, 14.892], [2.441, 5.127, 23.731], [8.993, 3.371, 23.374], [-0.044, 6.872, 21.974], [6.249, 10.289, 18.179], [7.696, 8.626, 23.748], [6.326, 5.126, 22.274], [-0.362, 5.122, 23.792], [2.776, 10.238, 16.592], [2.488, 3.373, 21.774], [1.765, 7.332, 17.726], [2.442, 8.628, 23.725], [8.87, 1.402, 19.268], [7.66, 10.436, 19.672], [1.166, 8.492, 20.136], [8.99, 6.872, 23.373], [7.796, 2.219, 15.652], [7.695, 5.125, 23.748], [7.745, 10.383, 21.792], [-0.014, 3.179, 16.512], [-0.358, 1.623, 23.795], [3.591, 8.997, 19.279], [6.33, 1.627, 22.277], [9.17, 3.824, 17.939], [5.215, 3.376, 21.984], [6.326, 8.627, 22.274], [0.602, 6.43, 14.422], [5.984, 5.265, 16.472], [4.884, 4.749, 13.741], [9.51, 5.193, 12.799], [8.808, 0.545, 13.393], [9.55, 6.424, 18.846], [8.772, 10.185, 14.323], [8.43, 6.609, 10.708], [8.168, 5.848, 16.737], [2.684, 5.1, 14.043], [8.243, 9.56, 10.378], [8.448, 2.45, 11.58], [2.694, 8.696, 14.027], [8.925, 8.888, 19.351], [5.187, 1.716, 18.339], [0.674, 9.054, 15.918], [8.283, 10.755, 12.208], [9.149, 7.718, 16.664], [5.512, 1.874, 15.891], [6.66, 2.069, 15.729], [6.625, 3.28, 18.132], [9.455, 8.191, 14.6]]}, "notes_on_the_results": {"known_limit": "Where our DFT code holds a lanthanide's 4f shell in the core, it uses pslibrary's PAW files with an added f projector. That projector was set by agreement with VASP, so a repeat in VASP isn't wholly independent. "}, "run_times": ["melt and quench of 2 cells with the learned potential PET-MAD, 64 runs (165 atoms): 2,733 to 6,020 s each on 4 vCPUs (AMD EPYC).", "r²SCAN relaxation in our DFT code, 126 runs (165 atoms): 150 to 1,183 s each on 16 vCPUs (AMD EPYC, Intel Xeon).", "HSE06 single point in our DFT code, 4 runs (165 atoms): 540 to 1,807 s each on 16 vCPUs (AMD EPYC, Intel Xeon)."]}